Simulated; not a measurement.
{"formula": "MnTaO5", "space_group": "Pnma", "property": "electronic permittivity and Born charges", "method": {"name": "HSE06 perturbation theory, with the ions held, on the structure from r²SCAN+U (U = 1.7 eV on Mn), in its magnetic order", "program": "dft", "known_error": "In our tests of HSE06 on 15 magnetic insulators, beside four in which it gave no value or didn't finish, the electronic permittivity was typically 6% from the measured one, and no crystal's mean error was much over 10%, except in two compounds of Eu, whose values were 20 and 51% too high."}, "notes": ["The indices and the reflectance, at normal incidence, hold well below the gap and above the vibrations, and the polarisability is by Clausius and Mossotti's relation. A single permittivity is a mean over directions, and the single index and the reflectance follow from the mean electronic permittivity. The principal indices are listed lowest first, and the birefringence is their spread.", "Tensors have x along a and y in the plane of a and b, and a Born tensor is that of the atom at its site's listed position, with a row for each direction of the field. An element's sites are numbered in the structure's order.", "The values leave out spin–orbit coupling.", "The remaining notes are on the crystal's structure and ground state.", "In our tests on oxides, the gap in r²SCAN with a U missed measured ones by 0.5 eV on average, and was about as often too wide as too narrow.", "r²SCAN+U can choose the wrong magnetic order, or give one to a crystal that really has none."], "caution": "Some of these results are doubtful; see the notes after them.", "structure": {"cell": {"a": 11.726, "b": 5.525, "c": 6.895}, "sites": [["Mn", "4c", 0.1551, 0.25, 0.4708], ["Ta", "4c", 0.4421, 0.25, 0.6613], ["O", "4a", 0, 0, 0], ["O", "4c", 0.0832, 0.25, 0.683], ["O", "4c", 0.2956, 0.25, 0.5239], ["O", "8d", 0.123, 0.5005, 0.3485]], "relaxed_in": "r²SCAN+U (U = 1.7 eV on Mn)", "starting_structure": "a guess, made by putting other elements into another crystal's structure, and relaxing or resizing it with learned potentials"}, "values": {"electronic_permittivity": 4.7, "refractive_index": 2.17, "principal_refractive_indices": [2.143, 2.175, 2.185], "birefringence": 0.041, "reflectance_below_the_gap": 0.136, "electronic_polarisability_Å3_per_formula_unit": 14.7, "electronic_permittivity_tensor": [[4.77, 0, 0], [0, 4.73, 0], [0, 0, 4.59]], "born_charges_e": [{"site": "Mn", "mean": 5.1, "tensor": [[5.37, 0, -0.34], [0, 5.17, 0], [0.77, 0, 4.76]]}, {"site": "Ta", "mean": 9.79, "tensor": [[9.58, 0, 0.65], [0, 9.99, 0], [0.2, 0, 9.79]]}, {"site": "O1", "mean": -3.6, "tensor": [[-2.3, 1.77, -1.3], [1.59, -4.68, 2.57], [-1.41, 2.94, -3.82]]}, {"site": "O2", "mean": -2.75, "tensor": [[-3.62, 0, 2.64], [0, -0.97, 0], [2.59, 0, -3.66]]}, {"site": "O3", "mean": -3.05, "tensor": [[-6.39, 0, -2.19], [0, -0.94, 0], [-2.1, 0, -1.81]]}, {"site": "O4", "mean": -2.75, "tensor": [[-1.32, 0.94, -0.64], [1.37, -4.28, 2.55], [-0.91, 2.27, -2.64]]}]}, "ground_state": {"method": "r²SCAN+U", "program": "dft", "energy_above_hull_meV_per_atom": 223, "magnetic_order": "antiferromagnetic"}, "notes_on_the_results": {"notes": ["The structure's stability wasn't tested in HSE06. In r²SCAN+U a vibration at Γ is imaginary, at 54i cm⁻¹."]}, "run_times": {"this_property": ["HSE06 single point (28 atoms, 12 k-points, spin-polarised): 4.7 min on 16 vCPUs (Intel Xeon).", "HSE06 DFPT permittivity and Born charges with their ground state (28 atoms, 12 k-points, further k-points of its own for the field's response, spin-polarised): 3.7 min on 32 vCPUs (AMD EPYC).", "Together these used 3.2 vCPU-hours."]}}